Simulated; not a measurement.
{"formula": "BaSc2S3", "space_group": "P-3m1", "property": "electric field gradients and quadrupole couplings", "method": {"name": "r²SCAN", "program": "dft", "known_error": "In our tests on 74 crystals, 83 quadrupole couplings of various elements lay typically 10% from the measured ones, and within 25% four times in five, though small ones can be far off."}, "notes": ["The gradients are for atoms at rest. Vzz is the tensor's principal value of largest size. A coupling is the size of eQVzz/h, for the isotope's tabulated quadrupole moment Q (Stone, IAEA, INDC(NDS)-0833, 2021). A site's number counts its element's sites in the structure's order."], "caution": "Some of these results are doubtful; see the notes after them.", "values": {"sites": {"Ba": {"Vzz_1e21_V_per_m2": -15.6, "asymmetry": 0.0, "isotope": "137Ba", "quadrupole_coupling_size_MHz": 88.8, "highest_NQR_line_MHz": 44.4}, "Sc": {"Vzz_1e21_V_per_m2": 0.26, "asymmetry": 0.0, "Vzz_axis": "along c", "isotope": "45Sc", "quadrupole_coupling_size_MHz": 1.37, "highest_NQR_line_MHz": 0.294}, "S1": {"Vzz_1e21_V_per_m2": -1.76, "asymmetry": 0.0, "isotope": "33S", "quadrupole_coupling_size_MHz": 2.96, "highest_NQR_line_MHz": 1.48}, "S2": {"Vzz_1e21_V_per_m2": -0.14, "asymmetry": 0.0, "isotope": "33S", "quadrupole_coupling_size_MHz": 0.235, "highest_NQR_line_MHz": 0.117}}}, "structure": {"cell": {"a": 3.848, "c": 10.057}, "sites": [["Ba", "1a", 0, 0, 0], ["Sc", "2d", "1/3", "2/3", 0.3539], ["S", "1b", 0, 0, 0.5], ["S", "2d", "1/3", "2/3", 0.7848]], "relaxed_in": "r²SCAN", "starting_structure": "a calculated one from the Open Quantum Materials Database"}, "ground_state": {"method": "r²SCAN", "program": "dft", "energy_above_hull_meV_per_atom": 89, "magnetic_order": "none"}, "notes_on_the_results": {"notes": ["At Ba, S1 and S2, a coarser mesh of k-points may change the gradient by up to a quarter, or by 0.04 × 10²¹ V/m² where it is small."]}, "run_times": {"this_property": ["r²SCAN single point with electric field gradients (6 atoms, 3,087 k-points): 7 s on 16 vCPUs (AMD EPYC).", "r²SCAN single point with electric field gradients (6 atoms, 2,023 k-points): 20 s on 4 vCPUs (Intel Xeon).", "Together these used 3.2 vCPU-minutes."]}}